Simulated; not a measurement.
{"formula": "Pt2Cu5", "space_group": "C2/m", "property": "pair of antisites", "of": {"defect": "Cu and Pt on each other's sites", "charge": 0}, "method": {"name": "r²SCAN supercell, relaxed in a fixed cell", "program": "dft", "known_error": "It wasn't checked against measurement; in our tests larger cells changed it by up to 0.52 eV, and may change it by more where the two atoms aren't neighbours or leave their sites."}, "notes": ["Two nearby atoms of unlike elements, from among Cu and Pt, were exchanged in a supercell of 56 atoms that repeats every 9.3 Å, and all atoms were relaxed in the fixed cell.", "An element's sites are numbered in the order in which the structure lists them.", "The values leave out spin–orbit coupling."], "structure": {"cell": {"a": 8.175, "b": 3.787, "c": 5.789, "beta": 98.26}, "sites": [["Pt", "4i", 0.2908, 0, 0.8468], ["Cu", "2a", 0, 0, 0], ["Cu", "4i", 0.1373, 0, 0.429], ["Cu", "4i", 0.4248, 0, 0.2959]], "relaxed_in": "r²SCAN", "starting_structure": "a calculated one from the Alexandria database"}, "values": {"energy_to_exchange_two_nearby_atoms_eV": -0.08}, "ground_state": {"method": "r²SCAN", "program": "dft", "energy_above_hull_meV_per_atom": 35, "magnetic_order": "none"}, "notes_on_the_results": {"notes": ["The cheapest pair is Cu2–Pt (2.56 Å), whose exchange takes −0.08 eV. Since that is below zero, the crystal is lower with some atoms exchanged than in this order.", "The mean distance to the atoms that were nearest to each site goes from 2.60 to 2.63 Å with Pt on Cu2's site (10 Cu and 2 Pt, which end at 2.54 to 2.71 Å) and from 2.64 to 2.61 Å with Cu on Pt's site (3 Pt and 9 Cu).", "A learned potential (PET-OMat) gave DFT its first guesses, and found no other low minimum by pushing the atoms around this pair, leaving aside any in which it goes back. Also relaxed: Cu2–Pt (2.60 Å), 0.06 eV higher; Cu3–Pt (2.58 Å), 0.09 eV higher; Cu3–Pt (2.64 Å), 0.16 eV higher; Cu3–Pt (2.67 Å), 0.26 eV higher; Cu1–Pt (2.62 Å), 0.28 eV higher; Cu1–Pt (2.65 Å), 0.34 eV higher. Part of that comparison is only on the relaxation's coarser k-points."]}, "run_times": {"this_property": ["The learned potential PET-OMat, relaxations of a supercell with an antisite pair (56 atoms, 7 defect positions): 22 s on 16 vCPUs (AMD EPYC).", "r²SCAN relaxation in a fixed cell, 8 runs (56 atoms, 3×3×3 k-mesh): from 51 s to 75 s (both of those: 4 steps) on 16 vCPUs (AMD EPYC), summing to 8.0 min.", "r²SCAN single point, 18 runs: from 31 s (7 atoms, 1,728 k-points) to 5.3 min (56 atoms, 216 k-points) on 16 vCPUs, summing to 43 min.", "r²SCAN single point (7 atoms, 216 k-points): 19 s on 4 vCPUs (Intel Xeon).", "Together these used 14 vCPU-hours.", "Its runs, timed or not, include those on the perfect crystal."]}}